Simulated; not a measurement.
{"formula": "Ti2VMn5B2", "space_group": "P4/mbm", "property": "relaxed structure and formation energy", "method": {"name": "r²SCAN", "program": "dft", "known_error": "On magnetic metals in our tests, it missed measured formation enthalpies by 0.08 eV per atom and volumes by 2% on average. Its competing phases and elements may have used any of our builds. Put on one zero, their energies agreed within 0.13 meV per atom in nine of ten, but about one magnetic run in fifty ended in another state."}, "notes": ["A learned potential took the relaxation's first steps, and DFT finished it. No distortion of lower symmetry was looked for, except any that an order of spins or orbitals brings, so the crystal may be unstable against one.", "The hull is built from a list of measured and predicted phases of these elements, in the same method. Most of those were relaxed by a learned potential and then loosely by DFT, which in a few left the potential's cell as it was.", "In our tests the cohesive energies of 22 transition metals missed by 0.4 eV per atom on average, and a compound carries its elements' errors in proportion.", "The states at the Fermi level are averaged over about 0.1 eV.", "A label such as Mn1 counts that element's sites, in the structure's order.", "Our list of phases has no other structure of this formula, so none was compared.", "r²SCAN can give a metal moments that are too large, or that the real one lacks, and can choose the wrong order."], "structure": {"cell": {"a": 8.732, "c": 3.003}, "sites": [["Ti", "4g", 0.167, 0.667, 0], ["V", "2a", 0, 0, 0], ["Mn", "2c", 0, 0.5, 0.5], ["Mn", "8j", 0.0699, 0.2134, 0.5], ["B", "4g", 0.3771, 0.8771, 0]], "relaxed_in": "r²SCAN", "before_relaxation": {"source": "a calculated one from the Alexandria database", "space_group": "P4/mbm", "cell": {"a": 8.676, "c": 2.951}, "sites": [["Ti", "4g", 0.171, 0.671, 0], ["V", "2a", 0, 0, 0], ["Mn", "2c", 0, 0.5, 0.5], ["Mn", "8j", 0.0687, 0.212, 0.5], ["B", "4g", 0.3753, 0.8753, 0]]}}, "values": {"formation_energy_eV_per_atom": -0.361, "energy_above_hull_meV_per_atom": 61, "cohesive_energy_eV_per_atom": 4.62, "band_gap_eV": 0.0, "states_at_fermi_level_per_eV_per_atom": 0.44, "unenhanced_sommerfeld_coefficient_mJ_per_K2_per_mol_of_atoms": 1.04, "density_g_per_cm3": 6.43, "volume_Å3_per_atom": 11.45, "magnetic_order": "ferrimagnetic", "kind_of_order_is_decided_in_this_method": true, "net_moment_μB_per_formula_unit": 6.71, "dimensions_of_bonding": 3, "is_polar": false, "nearest_neighbours_Å": {"Mn–B": 2.12, "V–Mn": 2.47, "Ti–Mn": 2.55}, "neighbours": {"Ti": "10 Mn (2 at 2.55, 4 at 2.76 and 4 at 2.77 Å), 3 B (2 at 2.56 and 1 at 2.59 Å), 2 Ti at 3.00 Å and 2 V at 3.25 Å", "V": "8 Mn at 2.47 Å, 2 V at 3.00 Å and 4 Ti at 3.25 Å", "Mn1": "4 B at 2.13 Å, 4 Ti at 2.55 Å and 6 Mn (4 at 2.58 and 2 at 3.00 Å)", "Mn2": "2 B at 2.12 Å (90° apart), 2 V at 2.47 Å, 6 Mn at 2.58 to 3.00 Å and 4 Ti (2 at 2.76 and 2 at 2.77 Å)", "B": "6 Mn (4 at 2.12 and 2 at 2.13 Å) and 3 Ti (2 at 2.56 and 1 at 2.59 Å)"}, "lowest_mixture_of_other_formulas": [{"formula": "Ti2MnB2", "space_group": "P4/mbm", "share_of_atoms": 0.5, "formation_energy_eV_per_atom": -0.748, "structure_is_by_analogy": true}, {"formula": "VMn2", "space_group": "I4/mmm", "share_of_atoms": 0.3, "formation_energy_eV_per_atom": -0.161, "structure_is_by_analogy": true}, {"formula": "Mn", "share_of_atoms": 0.2}], "energy_above_that_mixture_meV_per_atom": 61}, "notes_on_the_results": {"notes": ["The formation energy is relative to ω-Ti (lower in r²SCAN than its usual form), bcc V, antiferromagnetic δ-Mn (lower in r²SCAN than its usual form) and α-rhombohedral B."]}, "run_times": {"relaxation_and_ground_state": ["The learned potential PET-OMat, first guess at the structure, which DFT may not use (20 atoms): 15 s on 4 vCPUs (AMD EPYC).", "r²SCAN single point, 2 runs (20 atoms, spin-polarised): 31 s (40 k-points) and 41 s (126 k-points, light settings) on 4 vCPUs (AMD EPYC).", "r²SCAN relaxation, 3 runs (spin-polarised): from 41 s (20 atoms, 144 k-points, 11 steps) to 2.2 min (40 atoms, 90 k-points, 7 steps) on 16 vCPUs (Intel Xeon), summing to 3.6 min.", "r²SCAN single point, 10 runs (20 atoms, light settings): from 9 s (144 k-points) to 39 s (126 k-points, spin-polarised) on 4 vCPUs (AMD EPYC), summing to 3.3 min.", "r²SCAN single point, 54 runs (spin-polarised): from 14 s (20 atoms, 126 k-points, light settings) to 94 s (20 atoms, 144 k-points, light settings) on 16 vCPUs, summing to 34 min.", "r²SCAN single point with band energies (20 atoms, 352 k-points, bands at 125 k-points, spin-polarised): 38 s on 16 vCPUs (AMD EPYC).", "Together these used 11 vCPU-hours."]}}